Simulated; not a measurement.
{"series": "Core levels of the C2 hydrocarbons, as free molecules", "what_changes": "the order of the C–C bond", "about": "These values are gathered from the members' own records, and the series may have further members that aren't given here. A pair of members is compared in the methods that have both. The methods disagree on it if two put it in opposite orders, each by more than any stated margin, and it's otherwise too close to tell if one is within that margin. Signs are counted likewise. A percentage is null where the mean size is within the margin. Agreement between methods doesn't show that they're right.", "quantities": [{"quantity": "C 1s binding energy from the vacuum level, in eV", "methods_and_checks": ["Plane-wave PAW DFT in VASP 6.6.1, as the difference of total energies with and without a core hole, corrected on a surface for the hole's periodic images. Each functional takes the same structure, which r²SCAN+rVV10 in our DFT code relaxed, mostly from a learned potential's proposal. Each element's binding energies are tied to one measured line, so the functionals' agreement on their size shows little, and it's their changes between members that test them. The runs have a frozen core, and on our test molecules r²SCAN's 2p shifts of Al, Si, P and S were on average 6 to 7% larger than all-electron PySCF's, by up to 0.6 eV, and some metals' were off by as large a share or more. A small shift whose initial- and final-state parts nearly cancel can be off by a larger one. A member with unlike atoms of an element gives the sort that its note names. Unless the quantity names an element, that atom can be of another element from one member to the next, as the one that binds comes first. Outside metals each face has its own zero, its vacuum level, so a change of binding energy between faces includes that of their potentials, and spectra wouldn't show it as it stands. Members can differ in their site and coverage, and their own records have the known errors."], "members": [{"member": "C2H6", "note": "1s of C bonded to 3 H and C", "r²SCAN": 290.72, "HSE06": 290.73, "RPBE": 290.7, "PBEsol": 290.76}, {"member": "C2H4", "note": "1s of C bonded to 2 H and C", "r²SCAN": 290.83, "HSE06": 290.85, "RPBE": 290.81, "PBEsol": 290.93}, {"member": "C2H2", "note": "1s of C bonded to H and C", "r²SCAN": 291.36, "HSE06": 291.4, "RPBE": 291.3, "PBEsol": 291.47}], "agreement": {"margin": 0.1, "all methods": {"on_each_member's_sign": {"agree": 3, "disagree": 0}, "on_each_pair's_order": {"agree": 3, "disagree": 0}}, "HSE06 against r²SCAN": {"on_each_member's_sign": {"agree": 3, "disagree": 0}, "on_each_pair's_order": {"agree": 3, "disagree": 0}, "mean_difference": 0.0233, "mean_absolute_difference_as_percent_of_the_mean_size": 0.0, "mean_absolute_difference_in_changes_between_members_as_percent_of_their_mean_size": 4.7}, "RPBE against r²SCAN": {"on_each_member's_sign": {"agree": 3, "disagree": 0}, "on_each_pair's_order": {"agree": 3, "disagree": 0}, "mean_difference": -0.0333, "mean_absolute_difference_as_percent_of_the_mean_size": 0.0, "mean_absolute_difference_in_changes_between_members_as_percent_of_their_mean_size": 6.3}, "PBEsol against r²SCAN": {"on_each_member's_sign": {"agree": 3, "disagree": 0}, "on_each_pair's_order": {"agree": 3, "disagree": 0}, "mean_difference": 0.0833, "mean_absolute_difference_as_percent_of_the_mean_size": 0.0, "mean_absolute_difference_in_changes_between_members_as_percent_of_their_mean_size": 10.9}}}]}